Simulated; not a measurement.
{"series": "Monolayers with Al on the site of a cation beside a vacancy on the site of an anion", "what_changes": "the host", "about": "These values are gathered from the members' own records, and the series may have further members that aren't given here. A pair of members is compared in the methods that have both. The methods disagree on it if two put it in opposite orders, each by more than any stated margin, and it's otherwise too close to tell if one is within that margin. Signs are counted likewise. A percentage is null where the mean size is within the margin. Agreement between methods doesn't show that they're right.", "quantities": [{"quantity": "the neutral defect's formation energy, with every element from its own phase, in eV", "methods_and_checks": ["Plane-wave DFT, of single defects or pairs in free-standing monolayers, in cells of 72 to 252 sites at Γ, with no spin–orbit coupling. Each charge's lowest shape and spin was searched for, and charged cells are corrected to a lone defect. HSE06, r²SCAN+rVV10 and rev-vdW-DF2 are relaxed on their own lattices. The screened hybrid, whose exact exchange follows the sheet's screening, is a single point on HSE06's structure. X_Y is X on a site of Y, v a vacancy, ad an adatom and i an interstitial. The levels missed their lab check, by about 15% of the gap against 12 that were measured on substrates, and ordered those no better than chance. HSE06's type of doping was right in 24 of 26 cases. No formation energy was checked against a measurement."], "members": [{"member": "Al_Mo–v_S in MoS₂", "HSE06": 4.89, "r²SCAN+rVV10": 4.7, "rev-vdW-DF2": 4.71}, {"member": "Al_W–v_S in WS₂", "HSE06": 5.11, "r²SCAN+rVV10": 4.87, "rev-vdW-DF2": 4.86}, {"member": "Al_W–v_Se in WSe₂", "HSE06": 4.4, "r²SCAN+rVV10": 4.14, "rev-vdW-DF2": 4.05}, {"member": "Al_Mo–v_Se in MoSe₂", "HSE06": 4.43, "r²SCAN+rVV10": 4.25, "rev-vdW-DF2": 4.17}, {"member": "Al_Mo–v_Te in MoTe₂", "HSE06": 3.1, "r²SCAN+rVV10": 3.01, "rev-vdW-DF2": 3.15}, {"member": "Al_B–v_N in h-BN", "HSE06": 7.58, "r²SCAN+rVV10": 7.5, "rev-vdW-DF2": 7.23}, {"member": "Al_In–v_Se in InSe", "HSE06": 2.53, "r²SCAN+rVV10": 2.5, "rev-vdW-DF2": 1.93}, {"member": "Al_Hf–v_S in HfS₂", "note": "A carrier spreads over the cell, so this value depends on the cell's size. In r²SCAN+rVV10 it moves by +0.14 eV from Γ to the zone's boundary.", "HSE06": 5.08, "r²SCAN+rVV10": 5.1, "rev-vdW-DF2": 4.47}, {"member": "Al_Sn–v_S in SnS₂", "note": "In rev-vdW-DF2 a carrier spreads over the cell, unlike in HSE06.", "HSE06": 0.0, "r²SCAN+rVV10": 0.27, "rev-vdW-DF2": -0.12}, {"member": "Al_Sn–v_Se in SnSe₂", "note": "A carrier spreads over the cell, so this value depends on the cell's size. In r²SCAN+rVV10 it moves by +0.23 eV from Γ to the zone's boundary.", "HSE06": -0.09, "r²SCAN+rVV10": 0.11, "rev-vdW-DF2": -0.35}, {"member": "Al_Ga–v_S in GaS", "HSE06": 2.72, "r²SCAN+rVV10": 2.71, "rev-vdW-DF2": 2.27}], "agreement": {"margin": 0.1, "all methods": {"on_each_member's_sign": {"agree": 9, "disagree": 2}, "on_each_pair's_order": {"agree": 51, "disagree": 2, "too_close_to_tell": 2}}, "r²SCAN+rVV10 against HSE06": {"on_each_member's_sign": {"agree": 9, "disagree": 0, "too_close_to_tell": 2}, "on_each_pair's_order": {"agree": 52, "disagree": 0, "too_close_to_tell": 3}, "mean_difference": -0.0536, "mean_absolute_difference_as_percent_of_the_mean_size": 3.9, "mean_absolute_difference_in_changes_between_members_as_percent_of_their_mean_size": 7.5}, "rev-vdW-DF2 against HSE06": {"on_each_member's_sign": {"agree": 9, "disagree": 0, "too_close_to_tell": 2}, "on_each_pair's_order": {"agree": 51, "disagree": 1, "too_close_to_tell": 3}, "mean_difference": -0.307, "mean_absolute_difference_as_percent_of_the_mean_size": 8.7, "mean_absolute_difference_in_changes_between_members_as_percent_of_their_mean_size": 8.8}}}, {"quantity": "the (+1/0) level, in eV above the middle of each method's own gap", "methods_and_checks": ["Plane-wave DFT, of single defects or pairs in free-standing monolayers, in cells of 72 to 252 sites at Γ, with no spin–orbit coupling. Each charge's lowest shape and spin was searched for, and charged cells are corrected to a lone defect. HSE06, r²SCAN+rVV10 and rev-vdW-DF2 are relaxed on their own lattices. The screened hybrid, whose exact exchange follows the sheet's screening, is a single point on HSE06's structure. X_Y is X on a site of Y, v a vacancy, ad an adatom and i an interstitial. The levels missed their lab check, by about 15% of the gap against 12 that were measured on substrates, and ordered those no better than chance. HSE06's type of doping was right in 24 of 26 cases. No formation energy was checked against a measurement."], "members": [{"member": "Al_Mo–v_S in MoS₂", "note": "HSE06's gap is 2.22 eV.", "HSE06": -0.85, "screened hybrid": -0.86, "r²SCAN+rVV10": -0.87, "rev-vdW-DF2": -0.86}, {"member": "Al_W–v_S in WS₂", "note": "HSE06's gap is 2.36 eV.", "HSE06": -1.02, "screened hybrid": -1.0, "r²SCAN+rVV10": -0.95, "rev-vdW-DF2": -0.92}, {"member": "Al_W–v_Se in WSe₂", "note": "HSE06's gap is 2.08 eV.", "HSE06": -0.9, "screened hybrid": -0.87, "r²SCAN+rVV10": -0.83, "rev-vdW-DF2": -0.79}, {"member": "Al_Mo–v_Se in MoSe₂", "note": "HSE06's gap is 1.98 eV.", "HSE06": -0.76, "screened hybrid": -0.75, "r²SCAN+rVV10": -0.75, "rev-vdW-DF2": -0.76}, {"member": "Al_Mo–v_Te in MoTe₂", "note": "HSE06's gap is 1.57 eV.", "HSE06": -0.54, "screened hybrid": -0.59, "r²SCAN+rVV10": -0.51, "rev-vdW-DF2": -0.25}, {"member": "Al_B–v_N in h-BN", "note": "HSE06's gap is 5.67 eV.", "HSE06": -1.13, "screened hybrid": -1.02, "r²SCAN+rVV10": -1.43, "rev-vdW-DF2": -1.16}, {"member": "Al_In–v_Se in InSe", "note": "HSE06's gap is 2.27 eV.", "HSE06": -0.65, "screened hybrid": -0.66, "r²SCAN+rVV10": -0.83, "rev-vdW-DF2": -0.62}, {"member": "Al_Hf–v_S in HfS₂", "note": "HSE06's gap is 2.18 eV. A carrier spreads over the cell, so this is a shallow, band-like level whose depth is mostly set by the cell's size, above all in the screened hybrid. In r²SCAN+rVV10 it moves by +0.06 eV from Γ to the zone's boundary.", "HSE06": 0.84, "screened hybrid": 0.87, "r²SCAN+rVV10": 0.61, "rev-vdW-DF2": 0.41}, {"member": "Al_Sn–v_S in SnS₂", "note": "HSE06's gap is 2.52 eV. In rev-vdW-DF2 a carrier spreads over the cell, unlike in HSE06.", "HSE06": 0.59, "screened hybrid": 0.53, "r²SCAN+rVV10": 0.42, "rev-vdW-DF2": 0.31}, {"member": "Al_Sn–v_Se in SnSe₂", "note": "HSE06's gap is 1.52 eV. A carrier spreads over the cell, so this is a shallow, band-like level whose depth is mostly set by the cell's size, above all in the screened hybrid. In r²SCAN+rVV10 it moves by +0.18 eV from Γ to the zone's boundary.", "HSE06": 0.37, "screened hybrid": 0.4, "r²SCAN+rVV10": 0.19, "rev-vdW-DF2": 0.01}, {"member": "Al_Ga–v_S in GaS", "note": "HSE06's gap is 3.24 eV.", "HSE06": -1.18, "screened hybrid": -1.17, "r²SCAN+rVV10": -1.31, "rev-vdW-DF2": -1.21}], "agreement": {"margin": 0.1, "all methods": {"on_each_member's_sign": {"agree": 10, "disagree": 0, "too_close_to_tell": 1}, "on_each_pair's_order": {"agree": 44, "disagree": 1, "too_close_to_tell": 10}}, "screened hybrid against HSE06": {"on_each_member's_sign": {"agree": 11, "disagree": 0}, "on_each_pair's_order": {"agree": 49, "disagree": 0, "too_close_to_tell": 6}, "mean_difference": 0.01, "mean_absolute_difference_as_percent_of_the_mean_size": 4.2, "mean_absolute_difference_in_changes_between_members_as_percent_of_their_mean_size": 6.3}, "r²SCAN+rVV10 against HSE06": {"on_each_member's_sign": {"agree": 11, "disagree": 0}, "on_each_pair's_order": {"agree": 47, "disagree": 0, "too_close_to_tell": 8}, "mean_difference": -0.0936, "mean_absolute_difference_as_percent_of_the_mean_size": 15.7, "mean_absolute_difference_in_changes_between_members_as_percent_of_their_mean_size": 19.1}, "rev-vdW-DF2 against HSE06": {"on_each_member's_sign": {"agree": 10, "disagree": 0, "too_close_to_tell": 1}, "on_each_pair's_order": {"agree": 49, "disagree": 0, "too_close_to_tell": 6}, "mean_difference": -0.0555, "mean_absolute_difference_as_percent_of_the_mean_size": 18.9, "mean_absolute_difference_in_changes_between_members_as_percent_of_their_mean_size": 30.7}}}, {"quantity": "the (0/-1) level, in eV above the middle of each method's own gap", "methods_and_checks": ["Plane-wave DFT, of single defects or pairs in free-standing monolayers, in cells of 72 to 252 sites at Γ, with no spin–orbit coupling. Each charge's lowest shape and spin was searched for, and charged cells are corrected to a lone defect. HSE06, r²SCAN+rVV10 and rev-vdW-DF2 are relaxed on their own lattices. The screened hybrid, whose exact exchange follows the sheet's screening, is a single point on HSE06's structure. X_Y is X on a site of Y, v a vacancy, ad an adatom and i an interstitial. The levels missed their lab check, by about 15% of the gap against 12 that were measured on substrates, and ordered those no better than chance. HSE06's type of doping was right in 24 of 26 cases. No formation energy was checked against a measurement."], "members": [{"member": "Al_Mo–v_S in MoS₂", "note": "HSE06's gap is 2.22 eV.", "HSE06": 0.03, "screened hybrid": 0.08, "r²SCAN+rVV10": 0.08, "rev-vdW-DF2": 0.05}, {"member": "Al_W–v_S in WS₂", "note": "HSE06's gap is 2.36 eV.", "HSE06": 0.0, "screened hybrid": 0.05, "r²SCAN+rVV10": 0.06, "rev-vdW-DF2": 0.02}, {"member": "Al_W–v_Se in WSe₂", "note": "HSE06's gap is 2.08 eV.", "HSE06": 0.03, "screened hybrid": 0.07, "r²SCAN+rVV10": 0.08, "rev-vdW-DF2": 0.05}, {"member": "Al_Mo–v_Se in MoSe₂", "note": "HSE06's gap is 1.98 eV.", "HSE06": 0.0, "screened hybrid": 0.06, "r²SCAN+rVV10": 0.1, "rev-vdW-DF2": 0.05}, {"member": "Al_Mo–v_Te in MoTe₂", "note": "HSE06's gap is 1.57 eV.", "HSE06": 0.02, "screened hybrid": 0.07, "r²SCAN+rVV10": 0.05, "rev-vdW-DF2": 0.01}, {"member": "Al_B–v_N in h-BN", "note": "HSE06's gap is 5.67 eV.", "HSE06": 1.52, "screened hybrid": 1.82, "r²SCAN+rVV10": 1.25, "rev-vdW-DF2": 1.27}, {"member": "Al_In–v_Se in InSe", "note": "HSE06's gap is 2.27 eV.", "HSE06": 1.06, "screened hybrid": 1.02, "r²SCAN+rVV10": 0.93, "rev-vdW-DF2": 1.03}, {"member": "Al_Hf–v_S in HfS₂", "note": "No such level was found in or near the gap."}, {"member": "Al_Sn–v_S in SnS₂", "note": "HSE06's gap is 2.52 eV. In rev-vdW-DF2 a carrier spreads over the cell, unlike in HSE06.", "HSE06": 0.88, "screened hybrid": 0.91, "r²SCAN+rVV10": 0.85, "rev-vdW-DF2": 0.74}, {"member": "Al_Sn–v_Se in SnSe₂", "note": "HSE06's gap is 1.52 eV. A carrier spreads over the cell at one of the two charges, so this value depends on the cell's size. In r²SCAN+rVV10 it moves by -0.06 eV from Γ to the zone's boundary.", "HSE06": 0.82, "screened hybrid": 0.77, "r²SCAN+rVV10": 0.79}, {"member": "Al_Ga–v_S in GaS", "note": "HSE06's gap is 3.24 eV.", "HSE06": 0.95, "screened hybrid": 0.89, "r²SCAN+rVV10": 0.83, "rev-vdW-DF2": 0.84}], "agreement": {"margin": 0.1, "all methods": {"on_each_member's_sign": {"agree": 5, "disagree": 0, "too_close_to_tell": 5}, "on_each_pair's_order": {"agree": 30, "disagree": 0, "too_close_to_tell": 15}}, "screened hybrid against HSE06": {"on_each_member's_sign": {"agree": 5, "disagree": 0, "too_close_to_tell": 5}, "on_each_pair's_order": {"agree": 33, "disagree": 0, "too_close_to_tell": 12}, "mean_difference": 0.043, "mean_absolute_difference_as_percent_of_the_mean_size": 13.7, "mean_absolute_difference_in_changes_between_members_as_percent_of_their_mean_size": 15.6}, "r²SCAN+rVV10 against HSE06": {"on_each_member's_sign": {"agree": 5, "disagree": 0, "too_close_to_tell": 5}, "on_each_pair's_order": {"agree": 30, "disagree": 0, "too_close_to_tell": 15}, "mean_difference": -0.029, "mean_absolute_difference_as_percent_of_the_mean_size": 16.4, "mean_absolute_difference_in_changes_between_members_as_percent_of_their_mean_size": 20.0}, "rev-vdW-DF2 against HSE06": {"on_each_member's_sign": {"agree": 4, "disagree": 0, "too_close_to_tell": 5}, "on_each_pair's_order": {"agree": 25, "disagree": 0, "too_close_to_tell": 11}, "mean_difference": -0.0478, "mean_absolute_difference_as_percent_of_the_mean_size": 14.5, "mean_absolute_difference_in_changes_between_members_as_percent_of_their_mean_size": 16.6}}}]}